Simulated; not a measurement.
{"formula": "RuIrGaAl", "space_group": "Pmmm", "property": "optical response and colour of a metal", "method": {"name": "r²SCAN", "program": "dft", "known_error": "In our tests on 21 metals, its reflectance near 633 nm missed the measured one by 4 percentage points in the median, but by 19 to 28 in copper, TiN and AuAl₂, and in an earlier test by 38 in VN."}, "notes": ["The spectrum is that of independent particles, without local fields or spin–orbit coupling. The free electrons' damping isn't calculated, but taken as 0.1 eV. The transitions between bands are smeared by 0.1 eV, and their lifetimes, which would smooth peaks and dips, are left out.", "A reflectance is a flat surface's at normal incidence, and the colour is that of its mirror reflection in daylight. They and ε are means over polarisations. The film is free-standing and has that mean ε, and the sunlight is AM1.5G. The sphere is far smaller than the wavelength, and a value for a range is a mean over photon energy. The dip is the lowest clear local minimum from 390 to 750 nm, and its place is only rough.", "The lowest plasmon is taken as the first energy at which ε₁ rises through zero with an ε₂ under 2, or under 5 if that zero is sharp. The strongest peak of energy loss can lie far higher. Over 8 eV ε₁ often grazes zero, so the plasmon can be many eV wide, and another zero could have counted. Its energy hasn't been tested against measurement."], "structure": {"cell": {"a": 3.002, "b": 4.218, "c": 4.244}, "sites": [["Ru", "1a", 0, 0, 0], ["Ir", "1g", 0, 0.5, 0.5], ["Ga", "1f", 0.5, 0.5, 0], ["Al", "1d", 0.5, 0, 0.5]], "relaxed_in": "r²SCAN", "starting_structure": "a calculated one from the Alexandria database"}, "values": {"unscreened_plasma_energy_of_free_electrons_eV": 6.41, "polarisation_of_plasmon_and_onset": "none, as they are those of the mean ε", "lowest_plasmon_eV": 20.81, "interband_onset_eV": null, "reflectance_percent": {"450 nm": 40, "550 nm": 37, "633 nm": 31, "650 nm": 30}, "permittivity_at_633_nm": {"ε1": 3.9, "ε2": 7.5}, "dip_in_reflectance": {"wavelength_nm": 650, "reflectance_percent": 30}, "interband_ε2": {"0.5 eV": 33, "0.75 eV": 12, "1 eV": 7.2, "1.25 eV": 5.9, "1.5 eV": 5.3, "2 eV": 7.4, "3 eV": 12, "5 eV": 7.2}, "colour_CIELAB": {"L*": 67, "a*": -3, "b*": -4, "C*": 6}, "sunlight_absorbed_by_an_opaque_piece_percent": 44, "daylight_through_a_10_nm_film_percent": 41, "width_of_hyperbolic_range_eV": 0.0, "absorption_of_a_small_sphere_in_water_um2_per_um3": {"400 to 700 nm": 15, "700 to 1350 nm": 12}, "mean_interband_ε2_from_800_to_2500_nm": 10}, "ground_state": {"method": "r²SCAN", "program": "dft", "energy_above_hull_meV_per_atom": 24, "magnetic_order": "none"}, "notes_on_the_results": {"notes": ["The mean ε₁ first rises through zero at 1.75 eV, but with an ε₂ of 6.6 that is too damped to count as a plasmon. The lowest zero that is sharp, or has little loss, is the plasmon at 20.81 eV.", "Up to 8 eV, the mean ε₂ of the transitions between bands has a local peak of 13 at 3.8 eV. It is already over 1 at 0.3 eV, the lowest energy that is looked at, so no onset is given. A clear window, in which it stays under 1 just above the plasmon, is looked for only where the plasmon lies under 5 eV.", "At 633 nm, depending on the polarisation, it reflects 36% along a, 29% along b and 28% along c, a contrast of 8 points.", "Between 0.5 and 5 eV, a small sphere of it in water absorbs with its most prominent peak at 1.63 eV, where its cross-section for each volume is 27 μm² per μm³ and ε is −4.1 + 5.5i for the polarisation that absorbs most. By 5 eV that cross-section has risen further, to 56. The sphere's plasmon needs ε₁ near −3.5 and a small ε₂.", "From 4.55 eV to 4.90 eV, ε₁ is negative for one polarisation and positive for another, and that is the widest of several such stretches. But to count as hyperbolic it has to be larger in size than ε₂ in both, and no such range is 0.05 eV wide. Within that stretch it comes nearest at 4.72 eV, where ε is −0.22 + 8.9i along a, 0.29 + 9.2i along b and 0.32 + 8.1i along c."]}, "run_times": {"this_property": ["r²SCAN single point with independent-particle optics (4 atoms, 980 k-points, 245-point k-mesh for the optics, 53 bands, k·p interpolation between the k-points): 48 s on 4 vCPUs (Intel Xeon)."]}}